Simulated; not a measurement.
{"formula": "Ca4YSe5", "space_group": "I4/m", "property": "Bader charges", "method": {"name": "r²SCAN+rVV10, with Bader's analysis of the density", "program": "our DFT code", "known_error": "In our tests on over 100 crystals, our DFT code's and VASP's mean charges of an element differed by 0.01 e in the median, and by about 0.3 e at most, in perchlorates, where our DFT code's match a calculation with all the electrons."}, "notes": ["A Bader charge is not an oxidation state: in a salt it's usually smaller, and in an alloy it also counts how the atoms share the space.", "Our own script averages the atoms' charges, and gives any maximum of the density on a bond between two like atoms of a non-metal or metalloid to those atoms.", "Electrons between the atoms, as in an electride, count as an atom's unless the density has a maximum there."], "caution": "The crystal's structure or ground state is in some doubt; see the notes after the results.", "structure": {"cell": {"a": 9.261, "c": 5.849}, "sites": [["Ca", "8h", 0.1994, 0.4012, 0], ["Y", "2a", 0, 0, 0], ["Se", "2b", 0, 0, 0.5], ["Se", "8h", 0.099, 0.704, 0]], "relaxed_in": "r²SCAN+rVV10", "starting_structure": "a calculated one from the Alexandria database"}, "values": {"mean_charges_e": {"Ca": 1.46, "Y": 1.85, "Se": -1.53}, "mean_basin_volumes_Å3": {"Ca": 13.7, "Y": 16.1, "Se": 36.0}}, "ground_state": {"method": "r²SCAN+rVV10", "program": "our DFT code", "energy_above_hull_meV_per_atom": 16, "magnetic_order": "none"}, "notes_on_the_results": {"notes": ["The remaining notes are on the crystal's structure and ground state.", "Another structure of this formula, one from Alexandria in space group I4/mmm, lies 7 meV per atom below the crystal."]}, "run_times": {"this_property": ["Our DFT code, r²SCAN+rVV10 single point with Bader charges (10 atoms, 360 k-points): 23 s on 16 vCPUs (Intel Xeon)."]}}